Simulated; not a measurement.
{"formula": "BaCuGaGe2", "space_group": "I-4m2", "property": "optical response and colour of a metal", "method": {"name": "r²SCAN", "program": "dft", "known_error": "In our tests on 21 metals, its reflectance near 633 nm missed the measured one by 4 percentage points in the median, but by 19 to 28 in copper, TiN and AuAl₂, and in an earlier test by 38 in VN."}, "notes": ["The spectrum is that of independent particles, without local fields or spin–orbit coupling. The free electrons' damping isn't calculated, but taken as 0.1 eV. The transitions between bands are smeared by 0.1 eV, and their lifetimes, which would smooth peaks and dips, are left out.", "A reflectance is a flat surface's at normal incidence, and the colour is that of its mirror reflection in daylight. They and ε are means over polarisations. The film is free-standing and has that mean ε, and the sunlight is AM1.5G. The sphere is far smaller than the wavelength, and a value for a range is a mean over photon energy. The dip is the lowest clear local minimum from 390 to 750 nm, and its place is only rough.", "r²SCAN puts the filled d bands of Cu too high, so any transitions from them begin too low, in a true metal by some tenths of an eV.", "The lowest plasmon is taken as the first energy at which ε₁ rises through zero with an ε₂ under 2, or under 5 if that zero is sharp. The strongest peak of energy loss can lie far higher. Over 8 eV ε₁ often grazes zero, so the plasmon can be many eV wide, and another zero could have counted. Its energy hasn't been tested against measurement."], "structure": {"cell": {"a": 4.503, "c": 10.422}, "sites": [["Ba", "2a", 0, 0, 0], ["Cu", "2c", 0, 0.5, 0.25], ["Ga", "2d", 0, 0.5, 0.75], ["Ge", "4e", 0, 0, 0.3748]], "relaxed_in": "r²SCAN", "starting_structure": "a calculated one from the Alexandria database"}, "values": {"unscreened_plasma_energy_of_free_electrons_eV": 3.11, "least_unscreened_plasma_energy_over_polarisations_eV": 2.68, "polarisation_of_plasmon_and_onset": "across c", "lowest_plasmon_eV": 12.96, "interband_onset_eV": null, "reflectance_percent": {"450 nm": 52, "550 nm": 55, "633 nm": 53, "650 nm": 51}, "permittivity_at_633_nm": {"ε1": 8.2, "ε2": 23}, "dip_in_reflectance": {"wavelength_nm": 700, "reflectance_percent": 49}, "interband_ε2": {"0.5 eV": 74, "0.75 eV": 34, "1 eV": 24, "1.25 eV": 23, "1.5 eV": 23, "2 eV": 24, "3 eV": 15, "5 eV": 8.3}, "colour_CIELAB": {"L*": 79, "a*": -2, "b*": 3, "C*": 3}, "sunlight_absorbed_by_an_opaque_piece_percent": 44, "daylight_through_a_10_nm_film_percent": 19, "width_of_hyperbolic_range_eV": 0.0, "absorption_of_a_small_sphere_in_water_um2_per_um3": {"400 to 700 nm": 13, "700 to 1350 nm": 6.1}, "mean_interband_ε2_from_800_to_2500_nm": 31}, "ground_state": {"method": "r²SCAN", "program": "dft", "energy_above_hull_meV_per_atom": 65, "magnetic_order": "none"}, "notes_on_the_results": {"notes": ["The free electrons' plasma energy is 3.11 eV (3.3 across c and 2.7 along c). The plasmon is given for light polarised across c, where the crystal conducts best. That polarisation's ε₁ first rises through zero at 1.34 eV, but with an ε₂ of 16 that is too damped to count as a plasmon. The lowest zero that is sharp, or has little loss, is the plasmon at 12.96 eV.", "Up to 8 eV, the mean ε₂ of the transitions between bands has a local peak of 25 at 2.1 eV. For light polarised across c, the ε₂ of the transitions between bands is already over 1 at 0.3 eV, the lowest energy that is looked at, so no onset is given. A clear window, in which it stays under 1 just above the plasmon, is looked for only where the plasmon lies under 5 eV.", "At 633 nm, by axis, ε is 13 + 21i across c and −1.5 + 25i along c. Depending on the polarisation, it reflects 50% across c and 58% along c, a contrast of 9 points by the unrounded values.", "The absorption of a small sphere of it in water has no strong, clear peak between 0.5 and 5 eV, but rises to 65 μm² per μm³ by 5 eV. The sphere's plasmon needs ε₁ near −3.5 and a small ε₂.", "From 0.47 eV to 1.34 eV, ε₁ is negative for one polarisation and positive for another, and that is the widest of several such stretches. But to count as hyperbolic it has to be larger in size than ε₂ in both, and no such range is 0.05 eV wide. Within that stretch it comes nearest at 0.79 eV, where ε is −30 + 36i across c and 25 + 29i along c."]}, "run_times": {"this_property": ["r²SCAN single point with independent-particle optics (5 atoms, 600 k-points, 73 bands, k·p interpolation between the k-points): 52 s on 4 vCPUs (AMD EPYC)."]}}